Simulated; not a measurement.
{"formula": "Y3CuSiS7", "space_group": "P6_3", "property": "piezoelectric response", "method": {"name": "r²SCAN, from the Berry phases and stresses of strained cells, the Born charges and the vibrations at Γ, at 0 K", "program": "dft", "known_error": "In our tests of r²SCAN on three crystals like wurtzite, d₃₃ was 2 to 20% from the measured one, and a soft crystal's coefficients, or those whose electrons' and atoms' parts largely cancel, can be much further off."}, "notes": ["The coefficients are the independent ones of one domain, in Voigt's notation, with x along a and y in the plane of a and b. e is for a held strain, and d for a free crystal.", "The remaining notes are on the crystal's structure and ground state.", "r²SCAN puts Cu's and Ag's filled d levels too high, so such a compound's gap is typically 0.6 to 1.1 eV too narrow, and can close."], "structure": {"cell": {"a": 9.887, "c": 5.704}, "sites": [["Y", "6c", 0.1291, 0.3574, 0], ["Cu", "2a", 0, 0, 0.4558], ["Si", "2b", "1/3", "2/3", 0.5892], ["S", "2b", "1/3", "2/3", 0.2209], ["S", "6c", 0.0941, 0.2565, 0.4713], ["S", "6c", 0.1072, 0.5835, 0.7375]], "relaxed_in": "r²SCAN", "starting_structure": "a calculated one from the Materials Project"}, "values": {"largest_longitudinal_e_C_per_m2": 1.52, "largest_longitudinal_d_pC_per_N": 30.7, "largest_shear_d_pC_per_N": 34.2, "size_of_hydrostatic_d_pC_per_N": 7.0, "largest_longitudinal_g_mV_m_per_N": 149, "largest_thickness_coupling_k2_percent": 14.3, "largest_shear_thickness_coupling_k2_percent": 15.6, "largest_clamped_film_e31f_C_per_m2": 1.32, "largest_harvesting_figure_GPa": 10.0, "e_C_per_m2": {"e14": -0.08, "e15": -0.28, "e31": -0.42, "e33": 1.52}, "d_pC_per_N": {"d14": -1.9, "d15": -6.9, "d31": -11.8, "d33": 30.7}, "elastic_constants_GPa": {"C11": 135, "C12": 43.3, "C13": 55.0, "C33": 91.8, "C44": 40.3}}, "ground_state": {"method": "r²SCAN", "program": "dft", "energy_above_hull_meV_per_atom": 0, "magnetic_order": "none"}, "notes_on_the_results": {"notes": ["The longitudinal e is largest in size along c, at +1.52 C/m². Of that, +0.16 comes from the electrons with the atoms held, and +1.36 from the atoms' shifts, to which the vibration at 172 cm⁻¹ (51% S and 43% Y, by kinetic energy) gives +0.76.", "A plate's most nearly longitudinal thickness vibration has a coupling k² of up to 14.3%, with the plate's normal along c. Along it, the static permittivity with the cell held is 17.0, and the stiffness against stretching is 92 GPa. A shear thickness vibration's k² is up to 15.6%, with the normal along any direction 33° from c. Its motion is along (x, y, z) = (0.77, −0.03, −0.64) if the normal lies between x and z, with an e of 0.88 C/m² in size and a stiffness at zero field of 28.8 GPa. The static permittivity along that normal is 16.2.", "In a film that its substrate holds in the plane, the transverse coefficient e₃₁,f, which is the charge on its faces for a stretch in the plane, is up to 1.32 C/m² in size, with the film's normal along c. With that normal, e₃₁,f is −1.32 C/m² for any stretch in the plane. Of the −1.32, −0.14 comes from the electrons with the atoms held, and −1.18 from the atoms' shifts, to which the vibration at 172 cm⁻¹ (51% S and 43% Y, by kinetic energy) gives −0.63. The harvesting figure e₃₁,f²/ε is up to 10.0 GPa, with the normal along c, where the film's relative permittivity is 19.8.", "In size, the largest longitudinal d is 30.7 pC/N, along c. The largest voltage coefficient g of a plate with electrodes on its faces, which is d over the free crystal's permittivity, both along its normal, is 149 mV m/N, along c. The largest shear coefficient of any cut is 34.2 pC/N in size, with the field along any direction 34° from c, and the shear in a plane that contains the field. The hydrostatic coefficient, which is the polarisation that an equal pressure on all sides gives, is 7.0 pC/N in size. For a field along the polar axis, in whichever sense gives the larger result, the least of the three principal strain coefficients is −11.8 pC/N."]}, "run_times": {"this_property": ["r²SCAN DFPT Γ-point phonons, permittivity and Born charges with their ground state (24 atoms, 45 k-points, further k-points of its own for the field's response): 1.9 min on 16 vCPUs (AMD EPYC).", "r²SCAN single point with Berry-phase polarisation, 3 runs (24 atoms, 45 k-points): 91 s to 1.7 min each on 4 vCPUs (AMD EPYC), summing to 4.9 min.", "r²SCAN single point with Berry-phase polarisation, 2 runs (24 atoms, 45 k-points): 72 to 74 s each on 16 vCPUs (AMD EPYC).", "Together these used 89 vCPU-minutes."]}}